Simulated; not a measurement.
{"formula": "Na3Tl2NiO6", "space_group": "C2/m", "property": "relaxed structure and formation energy", "method": {"name": "r²SCAN+U (U = 2.4 eV on Ni)", "program": "our DFT code", "known_error": "On oxides and halides with a U in our tests, it missed measured formation enthalpies by 0.03 eV per atom and volumes by 1% on average. Its competing phases and elements may have used any of our builds. Put on one zero, their energies agreed within 0.13 meV per atom in nine of ten, but about one magnetic run in fifty ended in another state."}, "notes": ["A learned potential took the relaxation's first steps, and DFT finished it. No distortion of lower symmetry was looked for, except any that an order of spins or orbitals brings, so the crystal may be unstable against one.", "The values with spin–orbit coupling rest on a further run, with no atom moved and the spins started along c. All the others leave it out. In our tests on six compounds, our DFT code and VASP differed by 0.01 eV per atom on average in the coupling's effect on the formation energy.", "The hull is built from a list of measured and predicted phases of these elements, in the same method. Most of those were relaxed by a learned potential and then loosely by DFT, which in a few left the potential's cell as it was.", "The energies of the metals with a U, and of O₂, F₂ and Cl₂, each have a shift that is fitted to measured formation enthalpies.", "A label such as Na1 counts that element's sites, in the structure's order.", "The formation energy is relative to bcc Na, hcp Tl, Ni's fitted energy and O₂'s fitted energy.", "Our list of phases has no other structure of this formula, so none was compared.", "Its gap is called direct or indirect in the zone of the magnetic cell, which is twice as large as the crystal's primitive cell and folds its bands.", "In our tests on oxides, the gap in r²SCAN with a U missed measured ones by 0.5 eV on average, and was about as often too wide as too narrow.", "r²SCAN+U can choose the wrong magnetic order, or give one to a crystal that really has none."], "caution": "Some of these results are doubtful; see the notes after them.", "values": {"formation_energy_eV_per_atom": -1.26, "energy_above_hull_meV_per_atom": 51, "band_gap_eV": 0.77, "gap_is_direct": false, "least_direct_gap_eV": 0.87, "density_g_per_cm3": 7.13, "volume_Å3_per_atom": 12.27, "magnetic_order": "antiferromagnetic", "kind_of_order_is_decided_in_this_method": true, "net_moment_μB_per_formula_unit": 0.0, "formation_energy_with_spin_orbit_eV_per_atom": -1.245, "band_gap_with_spin_orbit_eV": 0.77, "dimensions_of_bonding": 3, "is_polar": false, "nearest_neighbours_Å": {"Ni–O": 1.9, "Tl–O": 2.25, "Na–O": 2.34}, "neighbours": {"Na1": "6 O (4 at 2.35 and 2 at 2.66 Å) [NaO₆ octahedron, uneven bonds, angles 79 to 101°]", "Na2": "6 O (2 at 2.34, 2 at 2.36 and 2 at 2.57 Å) [NaO₆ octahedron, angles 75 to 101°]", "Tl": "6 O (2 at 2.25, 2 at 2.29 and 2 at 2.32 Å) [TlO₆ octahedron, angles 75 to 98°]", "Ni": "6 O (2 at 1.90 and 4 at 2.10 Å) [NiO₆ octahedron, uneven bonds]", "O1": "1 Ni at 1.90 Å, 2 Tl at 2.32 Å and 3 Na (2 at 2.36 and 1 at 2.66 Å)", "O2": "1 Ni at 2.10 Å, 2 Tl at 2.25 and 2.29 Å and 3 Na (1 at 2.34, 1 at 2.35 and 1 at 2.57 Å)"}, "shortest_distances_of_other_pairs_Å": {"Na–Na": 3.19, "Tl–Tl": 3.21, "Tl–Ni": 3.24, "Na–Ni": 3.26, "Na–Tl": 3.29}, "lowest_mixture_of_other_formulas": [{"formula": "NaTlO2", "space_group": "R-3m", "share_of_atoms": 0.667, "formation_energy_eV_per_atom": -1.286, "structure_is_from": "the Materials Project"}, {"formula": "NaNiO2", "space_group": "C2/m", "share_of_atoms": 0.333, "formation_energy_eV_per_atom": -1.359, "structure_is_from": "the Materials Project"}], "energy_above_that_mixture_meV_per_atom": 51}, "structure": {"cell": {"a": 5.571, "b": 9.819, "c": 5.68, "beta": 108.54}, "sites": [["Na", "2a", 0, 0, 0], ["Na", "4g", 0, 0.3373, 0], ["Tl", "4h", 0, 0.1689, 0.5], ["Ni", "2d", 0, 0.5, 0.5], ["O", "4i", 0.2837, 0, 0.7007], ["O", "8j", 0.2291, 0.3477, 0.7196]], "relaxed_in": "r²SCAN+U (U = 2.4 eV on Ni)", "before_relaxation": {"source": "a calculated one from the Alexandria database", "space_group": "C2/m", "cell": {"a": 5.7, "b": 9.887, "c": 5.815, "beta": 109.18}, "sites": [["Na", "2a", 0, 0, 0], ["Na", "4g", 0, 0.3375, 0], ["Tl", "4h", 0, 0.1676, 0.5], ["Ni", "2d", 0, 0.5, 0.5], ["O", "4i", 0.2701, 0, 0.708], ["O", "8j", 0.2229, 0.3486, 0.7165]]}}, "notes_on_the_results": {"notes": ["Through its 6 O, each Na shares edges with 6 Na, 4 Tl and 2 Ni, and corners with 4 Tl and 2 Ni. Through its 6 O, Tl shares edges with 6 Na, 3 Tl and 3 Ni, and corners with 6 Na. Through its 6 O, Ni shares edges with 6 Na and 6 Tl, and corners with 6 Na.", "Occupations of the d shells' natural orbitals, out of 1 for each spin, with U = 2.4 eV on Ni: Ni, majority 1.00 × 3, 0.99, 0.64 and minority 1.00, 0.99 × 2, 0.33, 0.21.", "The electrons with a U may settle in several states, and this is the lowest that a search found in this cell."]}, "run_times": {"relaxation_and_ground_state": ["The learned potential PET-OMat, first guess at the structure, which DFT may not use (12 atoms): 7 s on 4 vCPUs (Intel Xeon).", "Our DFT code, r²SCAN+U single point, 7 runs (12 atoms): from 11 s (135 k-points, light settings) to 35 s (160 k-points, spin-polarised, light settings) on 4 vCPUs (Intel Xeon), summing to 2.4 min.", "Our DFT code, r²SCAN+U single point, 12 runs (spin-polarised): from 7 s (24 atoms, 24 k-points, light settings) to 32 s (24 atoms, 144 k-points) on 16 vCPUs, summing to 3.5 min.", "Our DFT code, r²SCAN+U search for the lowest filling of the orbitals, 3 runs (spin-polarised, light settings): from 17 s to 48 s (both of those: 12 atoms, 3×3×3 k-mesh) on 4 vCPUs (Intel Xeon), summing to 91 s.", "Our DFT code, r²SCAN+U relaxation (12 atoms, 135 k-points, spin-polarised, 8 steps): 37 s on 16 vCPUs (Intel Xeon).", "Our DFT code, r²SCAN+U single point with band energies, 4 runs (24 atoms, spin-polarised): from 8 s (48 k-points, bands at 15 k-points) to 83 s (144 k-points, bands at 245 k-points) on 16 vCPUs, summing to 2.9 min.", "Our DFT code, r²SCAN+U+SOC single point with band energies (24 atoms, 48 k-points, bands at 15 k-points): 96 s on 16 vCPUs (Intel Xeon).", "Together these used 2.6 vCPU-hours."]}}